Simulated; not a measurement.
{"formula": "Sr3InP3", "space_group": "Cmce", "property": "effective masses", "method": {"name": "r²SCAN+rVV10 without spin–orbit coupling or phonons, as the bare bands' conductivity masses, averaged over each edge's carriers at 300 K", "program": "The DFT code and BoltzTraP2 26.3.1", "known_error": "In our tests against HSE06 with spin–orbit coupling, r²SCAN's mean masses were 8% off for the electrons of 12 semiconductors and 13% off for the holes of nine, which were mostly too light."}, "notes": ["A carrier's mass is the harmonic mean over directions.", "The distance to the next band is the least at one k-point, among the states within 0.1 eV of the edge."], "caution": "The crystal's structure or ground state is in some doubt; see the notes after the results.", "structure": {"cell": {"a": 18.961, "b": 6.71, "c": 12.452}, "sites": [["Sr", "8f", 0, 0.1669, 0.1493], ["Sr", "16g", 0.178, 0.1771, 0.8681], ["In", "8d", 0.4111, 0, 0], ["P", "8f", 0, 0.2199, 0.3934], ["P", "16g", 0.1613, 0.2229, 0.6235]], "relaxed_in": "r²SCAN+rVV10", "starting_structure": "a guess, made by putting other elements into another crystal's structure, and relaxing or resizing it with learned potentials"}, "values": {"electron_mass_mₑ": 0.56, "electron_masses_by_direction_mₑ": {"along c": 0.47, "along b": 0.52, "along a": 0.78}, "electron_density_of_states_mass_mₑ": 0.55, "effective_density_of_conduction_states_at_300_K_per_cm3": 1e+19, "conduction_bottom_at": "Γ", "distance_to_the_next_conduction_band_eV": 0.48, "hole_mass_mₑ": 0.81, "hole_masses_by_direction_mₑ": {"along c": 0.43, "along a": 1.2, "along b": 1.9}, "hole_density_of_states_mass_mₑ": 0.98, "effective_density_of_valence_states_at_300_K_per_cm3": 2.4e+19, "valence_top_at": "Γ", "distance_to_the_next_valence_band_eV": 0.01}, "ground_state": {"method": "r²SCAN+rVV10", "program": "dft", "energy_above_hull_meV_per_atom": 48, "magnetic_order": "none"}, "notes_on_the_results": {"notes": ["The remaining notes are on the crystal's structure and ground state.", "The crystal lies 48 meV per atom above another structure of this formula, a measured one (COD 7222864) in space group Pnma.", "At its size, the gap in r²SCAN+rVV10 is typically 20 to 40% too narrow, by our tests, and can be under half the real one."]}, "run_times": {"this_property": ["r²SCAN+rVV10 single point with band energies, 6 runs (28 atoms, 12 k-points): from 7 s (bands at 18 k-points) to 91 s (bands at 320 k-points) on 16 vCPUs, summing to 4.2 min.", "BoltzTraP2, band interpolation and Boltzmann transport (28 atoms, 10 bands, 342 irreducible k-points): 11 s on 4 vCPUs (AMD EPYC).", "Together these used 68 vCPU-minutes."]}}